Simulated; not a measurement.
{"formula": "AgCuO2", "space_group": "C2/m", "property": "Seebeck coefficient against doping and temperature", "of": {"carriers": "holes"}, "method": {"name": "Boltzmann equation at a constant relaxation time, on HSE06's bands with spin–orbit coupling, as our own script fitted them to its levels and r²SCAN's", "program": "The DFT code and BoltzTraP2 26.3.1", "known_error": "In our tests on five undoped semimetals at 300 K, it had the wrong sign in two, and missed the measured coefficients by 8 to 79 μV/K, while it gave another, Fe₂VAl, a false gap of about 1 eV. In later tests with the DFT code on ScAs and WSi₂, whose bands overlap by over 1 eV, it had the right signs, and missed their small coefficients by up to 7 μV/K. In our tests on 16 doped crystals with gaps under 1 eV in r²SCAN, it missed 66 measured coefficients by 20 μV/K in the median, and nine in ten by under 70."}, "notes": ["BoltzTraP2 interpolated the bands from 755 k-points that symmetry leaves distinct, and misses further points near the edges by about 1 meV.", "Each mass is that of one parabolic band with as many holes and the same conductivity or Seebeck coefficient. Those are of the holes alone, and count the undoped crystal's own among them.", "The values without an axis are for grains of all orientations side by side. In so low a symmetry the axes are the conductivity's principal ones, which are found anew at each doping and temperature.", "While one sign of carrier conducts, the coefficient depends on how the relaxation time changes with energy, and not on its length. The second set of values has scattering in proportion to the density of states, which in doped crystals missed measurements by more, nearly always falling short, and sometimes had the wrong sign.", "Doping only moves the Fermi level in the static crystal's bands, which is crude at 10²¹ per cm³. Phonon drag and polarons are left out, and whether the crystal can be so doped or so heated isn't calculated.", "The remaining notes are on the crystal's structure and ground state.", "A real form can lie above another if it is made at high pressure or temperature. DFT can also misrank two forms, as r²SCAN puts rutile above anatase, and hcp Co above bcc.", "r²SCAN binds monovalent Cu in oxides too weakly against divalent Cu and the metal, by about 0.1 eV for each Cu atom in our test against measurement. So it makes Cu₂O unstable against CuO and Cu, though the real one is stable."], "caution": "Some of these results are doubtful; see the notes after them.", "structure": {"cell": {"a": 6.18, "b": 2.781, "c": 5.909, "beta": 108.84}, "sites": [["Ag", "2a", 0, 0, 0], ["Cu", "2d", 0, 0.5, 0.5], ["O", "4i", 0.1324, 0, 0.7047]], "relaxed_in": "r²SCAN", "starting_structure": "a measured one from the Crystallography Open Database"}, "values": {"net_doping_per_cm3": [1e+18, 1e+19, 1e+20, 1e+21], "seebeck_coefficient_microvolt_per_K": {"300 K": [683, 485, 290, 118], "600 K": [695, 570, 374, 184], "900 K": [-26, 357, 410, 219]}, "seebeck_coefficient_with_scattering_by_density_of_states_microvolt_per_K": {"300 K": [627, 430, 237, 80], "600 K": [620, 530, 335, 159], "900 K": [-166, 241, 387, 206]}, "seebeck_coefficient_by_axis_microvolt_per_K": {"best conducting": {"300 K": [693, 495, 300, 126], "600 K": [726, 579, 382, 189], "900 K": [116, 433, 415, 221]}, "second": {"300 K": [652, 454, 258, 82], "600 K": [653, 526, 329, 138], "900 K": [-446, -31, 369, 182]}, "third": {"300 K": [672, 474, 279, 106], "600 K": [472, 570, 378, 196], "900 K": [139, 349, 422, 251]}}, "conductivity_over_relaxation_time_1e18_per_ohm_m_s": {"300 K": [0.023, 0.23, 2.3, 21], "600 K": [0.022, 0.21, 2.1, 20], "900 K": [0.22, 0.28, 1.9, 19]}, "conductivity_over_relaxation_time_by_axis_1e18_per_ohm_m_s": {"best conducting": {"300 K": [0.05, 0.5, 5.0, 50], "600 K": [0.052, 0.49, 4.9, 48], "900 K": [0.43, 0.64, 4.7, 46]}, "second": {"300 K": [0.013, 0.13, 1.3, 9.6], "600 K": [0.0097, 0.09, 0.88, 7.2], "900 K": [0.17, 0.12, 0.67, 5.9]}, "third": {"300 K": [0.005, 0.049, 0.49, 4.2], "600 K": [0.0053, 0.043, 0.42, 4.0], "900 K": [0.054, 0.081, 0.43, 4.2]}}, "undoped_seebeck_coefficient_microvolt_per_K": {"600 K": -84, "900 K": -85}, "undoped_seebeck_coefficient_with_scattering_by_density_of_states_microvolt_per_K": {"600 K": -271, "900 K": -216}, "undoped_seebeck_coefficient_by_axis_microvolt_per_K": {"best conducting": {"600 K": 98, "900 K": 57}, "second": {"600 K": -624, "900 K": -472}, "third": {"600 K": 190, "900 K": 88}}, "undoped_conductivity_over_relaxation_time_1e18_per_ohm_m_s": {"600 K": 0.0088, "900 K": 0.22}, "undoped_conductivity_over_relaxation_time_by_axis_1e18_per_ohm_m_s": {"best conducting": {"600 K": 0.017, "900 K": 0.43}, "second": {"600 K": 0.007, "900 K": 0.18}, "third": {"600 K": 0.0024, "900 K": 0.053}}, "undoped_carriers_of_each_sign_per_cm3": {"600 K": 1.9e+17, "900 K": 4.8e+18}, "fermi_level_below_the_valence_band_top_eV": {"300 K": [-0.14, -0.08, -0.02, 0.07], "600 K": [-0.34, -0.22, -0.1, 0.04], "900 K": [-0.42, -0.36, -0.2, 0.0]}, "conductivity_mass_in_electron_masses": {"300 K": [1.2, 1.2, 1.2, 1.3], "600 K": [1.4, 1.4, 1.4, 1.4], "900 K": [1.5, 1.5, 1.5, 1.5]}, "seebeck_mass_in_electron_masses": {"300 K": [4.4, 4.4, 4.4, 4.4], "600 K": [4.2, 4.2, 4.2, 4.2], "900 K": [3.9, 3.9, 3.9, 3.8]}, "highest_power_factor_over_relaxation_time_1e10_W_per_m_K2_s": {"300 K": 30, "600 K": 67, "900 K": 90}, "doping_at_that_power_factor_per_cm3": {"300 K": 7e+20, "600 K": 1e+21, "900 K": 1e+21}, "seebeck_coefficient_at_that_power_factor_microvolt_per_K": {"300 K": 140, "600 K": 184, "900 K": 219}, "gap_of_these_bands_eV": 0.83}, "ground_state": {"method": "r²SCAN", "program": "dft", "energy_above_hull_meV_per_atom": 28, "magnetic_order": "none"}, "notes_on_the_results": {"notes": ["The bands are r²SCAN's, corrected by a fit to HSE06's own levels at 91 k-points. Near the edges the fit misses a point that is left out of it by about 7 meV, on average.", "The bands have a gap of 0.83 eV, against an overlap of 0.03 eV in r²SCAN with spin–orbit coupling.", "Within 0.3 eV of their top, the valence bands have maxima at the zone-boundary point k = (0.5, 0.5, −0.5) (2 valleys) and at a point near k = (0.85, 0, −0.35) (2 valleys, 0.16 eV lower). Here k is in the reciprocal axes of the conventional cell. Valleys with a barrier of under 15 meV between them count as one.", "If the real crystal has a gap, even HSE06 may leave it too narrow or closed, since the structure was relaxed without one, which can move the bonds that set it.", "The undoped crystal's own electrons and holes change the coefficient by 10 μV/K or more up to 10¹⁸ per cm³ at 600 K and up to 10¹⁹ at 900 K, and the second set's often at heavier doping and lower temperature too. Those values, of which some even have their sign reversed, hang on the gap, and on giving electrons and holes the same relaxation time.", "The undoped values hang on the gap, and the coefficient above all on the assumption that electrons and holes have the same relaxation time. At 300 K the gap is too wide for the sums to give them.", "The highest power factor is sought among the dopings of 10¹⁷ to 10²¹ per cm³ that give the coefficient the carriers' own sign, and leave the Fermi level within 0.5 eV of the gap. At 600 and 900 K it is still rising at one of those limits.", "The remaining notes are on the crystal's structure and ground state.", "The crystal lies 28 meV per atom above another structure of this formula, in space group P6_3/mmc.", "The ground state's bands, in r²SCAN, touch or overlap only slightly, and that functional can close a real gap."]}, "run_times": {"this_property": ["r²SCAN+SOC single point with band energies, 8 runs (4 atoms, 1,152 k-points): from 10 s (bands at 153 k-points) to 15 s (bands at 154 k-points) on 16 vCPUs (AMD EPYC), summing to 96 s.", "Gaussian-process model of a hybrid's correction to the bands, 3 runs: 1 to 2 s each on 4 vCPUs, summing to 5 s.", "HSE06+SOC single point with band energies, 2 runs (4 atoms, 144 k-points, light settings): 35 s (bands at 20 k-points) and 39 s (bands at 28 k-points) on 16 vCPUs (AMD EPYC).", "BoltzTraP2, band interpolation and Boltzmann transport (4 atoms, 2 bands, 755 irreducible k-points): 14 s on 4 vCPUs (AMD EPYC).", "BoltzTraP2, band interpolation and search for valleys (4 atoms, 2 bands, 755 irreducible k-points): 12 s on 4 vCPUs (AMD EPYC).", "Together these used 47 vCPU-minutes."]}}